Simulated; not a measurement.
{"material": "amorphous Ge₃₅Se₃₈Te₂₇", "nominal_atomic_percent": {"Ge": 35.0, "Se": 38.0, "Te": 27.0}, "how_its_cells_were_made": "A learned potential (a NEP) cooled 6 melts of about 100 atoms (starting temperature 1200 K) at 0.7 K/ps, under 0.3 GPa, and another, PET-MAD, annealed them. VASP, in r²SCAN+rVV10 without spin, then relaxed each glass's atoms and volume at 0 K. The melts were cooled under a load, which was chosen to bring six trial glasses near their measured densities. So fast a quench leaves more disorder than a real glass has, and the composition may really crystallise or unmix.", "cell": "Number 3 of 6. One cell's values scatter about the glass's.", "atoms_in_the_cell": {"Ge": 35, "Se": 38, "Te": 27}, "structure": {"method": "A learned potential's quench, last relaxed in r²SCAN+rVV10 by our DFT code.", "cubic_cell_side_angstrom": 14.658, "positions_angstrom": {"Ge": [[12.32, 4.03, 1.98], [2.29, 0.94, 5.98], [12.29, 13.52, 10.88], [3.05, 7.0, 8.78], [0.61, 2.59, 0.21], [10.96, 2.45, 5.18], [9.56, 4.09, 10.19], [1.51, 4.32, 7.3], [10.94, 7.42, 1.54], [7.93, 13.65, 3.84], [10.05, 12.17, 6.59], [12.67, 11.79, 3.13], [12.87, 5.35, 9.06], [6.91, 7.1, 1.3], [1.62, 10.41, 4.34], [6.38, 2.24, 4.29], [11.71, 13.96, 6.95], [5.88, 0.04, 12.77], [3.65, 2.69, 12.93], [1.33, 11.8, 12.54], [12.14, 11.18, 14.02], [0.27, 9.07, 1.25], [6.9, 4.87, 13.36], [3.03, 1.94, 1.82], [9.28, 14.0, 12.69], [6.77, 11.14, 12.19], [3.69, 9.9, 10.56], [2.91, 7.07, 2.59], [6.43, 4.03, 9.86], [4.93, 3.25, 6.32], [6.86, 12.9, 0.88], [4.71, 8.62, 3.57], [8.99, 4.93, 3.27], [7.27, 10.18, 8.62], [3.57, 8.81, 6.83]], "Se": [[2.51, 8.48, 0.61], [3.0, 4.56, 5.46], [6.7, 5.1, 2.64], [1.41, 3.46, 12.79], [9.5, 11.86, 4.32], [13.23, 13.36, 8.67], [1.48, 3.77, 2.08], [4.41, 11.1, 12.45], [5.75, 5.02, 7.86], [4.78, 2.73, 0.35], [1.6, 0.47, 0.6], [10.14, 6.94, 3.75], [6.18, 12.21, 3.01], [3.96, 0.77, 11.58], [3.98, 10.7, 4.65], [2.26, 4.83, 9.45], [10.6, 5.22, 8.33], [10.0, 3.66, 1.54], [8.01, 2.33, 9.5], [10.88, 1.51, 7.37], [7.95, 11.15, 14.25], [10.6, 0.53, 10.93], [3.74, 7.62, 11.01], [12.92, 2.44, 0.24], [1.55, 10.84, 10.18], [3.93, 1.63, 7.71], [5.51, 6.79, 14.08], [6.68, 9.19, 2.35], [4.84, 13.55, 14.55], [1.24, 8.05, 4.23], [4.85, 4.42, 11.74], [7.12, 13.32, 11.2], [8.95, 3.75, 5.34], [7.86, 5.72, 10.88], [4.83, 10.47, 8.42], [7.7, 1.43, 13.27], [7.7, 9.4, 10.87], [7.18, 0.29, 5.66]], "Te": [[12.32, 13.37, 0.68], [11.12, 9.93, 7.41], [11.08, 0.57, 3.42], [2.71, 13.22, 7.06], [0.55, 11.61, 6.4], [14.52, 14.02, 12.08], [8.08, 12.63, 8.18], [13.28, 14.15, 4.84], [9.01, 7.09, 14.44], [11.22, 6.38, 12.24], [13.16, 3.68, 4.47], [13.29, 6.37, 1.26], [10.96, 11.37, 11.65], [8.19, 8.66, 6.73], [11.09, 3.62, 12.24], [5.69, 7.45, 5.78], [14.24, 9.81, 13.32], [11.0, 10.02, 1.45], [14.62, 2.22, 7.4], [4.15, 0.67, 3.75], [13.48, 7.24, 10.74], [0.56, 8.32, 8.46], [12.54, 9.31, 5.16], [0.7, 11.66, 2.24], [14.23, 6.2, 6.86], [8.26, 0.33, 1.58], [13.61, 2.98, 9.87]]}}, "density": {"method": "The volume that VASP's r²SCAN+rVV10 gave after the learned potential's quench.", "known_error": "It was about 4% under the measured density in 32 chalcogenide glasses and films.", "g_per_cm3": 4.74}, "thermal_conductivity": {"method": "Calculated by the harmonic theory of Allen and Feldman, in r²SCAN+rVV10 without spin, by our plane-wave PAW DFT code. That relaxed the cell's atoms again at its volume, to 0.003 eV/Å, and found its force constants by perturbation theory, at 300 eV and Γ. They were interpolated to 4×4×4 wavevectors, with the long-ranged forces of the Born charges. A mode's diffusivity sums its couplings to the others by the heat flux, and we gave that sum's delta function a Gaussian's standard deviation of 0.36 meV, which is four spacings of the lower half of the modes. The modes have Bose–Einstein statistics, and the structure is frozen at every temperature. Anharmonicity, the long free paths of sound waves, any electrons' heat and a film's interfaces are left out.", "known_error": "It usually reads low, and it failed its check on changes. For about 35 chalcogenide glasses and films at room temperature, it gave a median of about 0.75 of the measured value, and 0.6 to 1.15 for eight in ten. Most bulk selenides read about 0.7, as did Ge₂Sb₂Te₅, the best-measured film, while one laboratory's films and two Te-rich glasses mostly read high. It followed the changes among bulk Ge–Ga–Se glasses, but among like tellurides it did worse than assuming none. Other temperatures are unchecked, and many such glasses soften or crystallise below 600 K.", "at_300_k_w_per_m_k": 0.146, "along_x_y_and_z_at_300_k_w_per_m_k": [0.158, 0.126, 0.153], "by_temperature_w_per_m_k": {"100 K": 0.133, "150 K": 0.14, "200 K": 0.143, "250 K": 0.145, "300 K": 0.146, "400 K": 0.147, "500 K": 0.147, "600 K": 0.147}}, "dielectric_response": {"method": "Perturbation theory in r²SCAN+rVV10 by our DFT code, on one shifted k-point, with the ions' part from the harmonic modes at Γ. One soft mode can dominate that part in a cell.", "known_error": "These weren't checked against measurements, and defect levels in a quenched cell's gap can inflate them. In 99 chalcogenide cells the electronic constant was a median 6% above that of a method in VASP, and the static one 9%. In this cell, the program warned that the k-points may be too few for this response.", "electronic_dielectric_constant": 10.0, "static_dielectric_constant": 16.6, "mean_born_charges_e": {"Ge": 2.27, "Se": -1.61, "Te": -0.67}}, "run_times": ["r²SCAN+rVV10 relaxation, perturbation theory with a field and Allen–Feldman sums in our DFT code (100 atoms): 1,266 s on 16 vCPUs (AMD EPYC)."]}